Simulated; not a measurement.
{"property": "migration barrier of a dopant or an impurity", "host": "AlAs", "host_structure": "zinc-blende", "guest": "Ru", "defect": "interstitial Ru", "charge": 0, "unpaired_electrons": 2, "choice_of_charge": "A rough first look in r²SCAN tried the charges +4, +3, +2, +1 and 0, and set aside +4 and +3, for which it had no lowest form that held its carriers. This one was taken as the lowest of the rest over part of the gap. It needn't be the stable one at a given Fermi level.", "definition": "The highest point of the lowest path that was found on which the guest can travel without end in at least one direction, counted from the defect's lowest form (a form is a relaxed local minimum), at a fixed charge and spin. As for diffusion in equilibrium, the path needn't pass through that form, though a guest that starts there has to get out of it first. The guest may take a host atom's site while that atom stays beside it (within 3.3 Å for the lowest form, unless the path has a lower one, and about 4.7 Å on the way, or 0.3 Å more in the larger cell). It leaves out the energy to form the defect, and any trapping at others.", "method": "Plane-wave PAW DFT in our DFT code, on the host's r²SCAN lattice, with the supercell fixed and all atoms free. Forms were relaxed from many starts and joined by climbing-image elastic bands, in r²SCAN at 420 eV, in 64 sites with 2×2×2 k-points. The search then went on from its low forms and hops in 216 sites with one mean-value k-point. In all it took 161 relaxations and 143 bands in r²SCAN. r²SCAN's barrier is from single points on the deciding structures, at 520 eV with 2×2×2 k-points. HSE06's adds to each of those the change from r²SCAN to HSE06 in the 64-site cell, where both relaxed the forms and the bands. HSE06 had no search of its own. The number of unpaired electrons was held, and a path on which it changes could be lower. There is no zero-point, thermal, spin–orbit or added dispersion term.", "known_errors": "Against measured barriers of interstitials, r²SCAN missed 13 in covalent semiconductors, mostly silicon, by 0.11 eV on average (at worst 0.75 too low); 5 of H, Li and He in TiO₂, SnO₂ and In₂O₃ by 0.42 eV on average (at worst 1.15 too low); and 10 loosely measured ones, most in nitrides, by 0.43 eV on average (at worst 1.15 too low). HSE06 did about as well. None was of a halogen or in HfO₂, ZrO₂ or Al₂O₃, and a measured barrier can include trapping or be along a harder direction. The search can miss a lower form or path. A second one, with other random starts and twice the effort, moved 3 of 97 barriers by over 0.1 eV. VASP, on the same structures, came within 0.02 eV of 18 r²SCAN barriers of closed-shell defects in hosts with a gap, on average, and 0.11 at worst.", "migration_barrier_eV": {"r2SCAN": 1.48, "HSE06": 1.46}, "r2SCAN_barrier_is_for_travel": "in all three dimensions", "directions": {"about": "These are r²SCAN's as relaxed, and those by extent count from form A. Directions and planes are in the conventional cell, and stand for their equivalents, which together may span more dimensions than one path does. All but the lowest had a lighter search, and so are upper bounds.", "r2SCAN_barriers_by_extent_of_travel_eV": {"in all three dimensions": 1.48}}, "path": {"about": "Structures and energies here are r²SCAN's as relaxed, before the final single points, and energies count from form A. A letter stands for all of a form's copies by symmetry, and a hop may be taken either way. Up to five of the lowest forms are listed, with those on the path. Other atoms than those named may lie well off their sites.", "forms": {"A": {"r2SCAN_energy_eV": 0.0, "is": "Ru between the sites. Nearest to the guest are 4 Al at 2.52 Å and 6 As at 2.86 Å."}, "B": {"r2SCAN_energy_eV": 0.77, "is": "Ru between the sites. Nearest to the guest are 1 As at 2.28 Å, 3 Al at 2.51 to 2.52 Å and 3 As at 2.76 to 2.77 Å."}, "C": {"r2SCAN_energy_eV": 0.82, "is": "Ru between the sites. Nearest to the guest are 3 As at 2.52 Å, 3 Al at 2.55 Å and 1 As at 2.90 Å."}}, "hops": [{"hop": 1, "between": ["A", "B"], "largest_moves": "Ru by 2.3 Å", "r2SCAN_energies_along_it_eV": [0.0, 0.31, 1.48, 1.1, 0.85, 0.77], "is_the_highest": true, "its_moments_or_occupations_change_on_the_way": true}], "a_sequence_of_hops_that_repeats": [1, 1], "at_the_highest_saddle": "Nearest to the guest are 3 Al at 2.37 to 2.57 Å and 3 As at 2.40 to 2.69 Å."}, "other_spins_with_energies_over_this_lowest_form": [{"unpaired_electrons": 0, "is_a_closed_shell": true, "lowest_form_eV": {"r2SCAN_in_the_smaller_cell": 0.61}, "top_of_its_path_eV": {"r2SCAN_in_the_smaller_cell": 1.98}}], "r2SCAN_as_relaxed_by_sites_in_the_supercell_eV": {"64": 1.48, "216": 1.48, "64, for the larger cell's form and saddle": 1.48}, "structures": {"about": "The cells are the host's r²SCAN ones. The atoms are those within 4.5 Å of the guest, in Å from it, as r²SCAN relaxed them. The saddle needn't lie beside the lowest form.", "space_group": "F-43m (216)", "conventional_cell_ang": [[5.678, 0.0, 0.0], [0.0, 5.678, 0.0], [0.0, 0.0, 5.678]], "supercell_ang": [[0.0, 0.0, 17.034], [17.034, 0.0, 0.0], [0.0, 17.034, 0.0]], "lowest_form": ["Ru 0.00 0.00 0.00", "Al 1.45 1.45 -1.45", "Al -1.46 1.45 1.46", "Al 1.45 -1.46 1.46", "Al -1.46 -1.46 -1.46", "As 0.00 2.86 0.00", "As 2.86 0.00 0.00", "As 0.00 0.00 -2.86", "As 0.00 0.00 2.86", "As -2.86 0.00 0.00", "As 0.00 -2.86 0.00"], "highest_saddle": ["Ru 0.00 0.00 0.00", "Al -1.10 0.76 1.96", "As 0.55 2.32 0.33", "Al 2.10 0.71 -1.12", "Al -0.95 -2.14 -1.07", "As -2.46 -0.70 0.39", "As 0.55 -0.69 -2.54", "Al 1.90 -2.02 1.66", "As 0.51 -0.65 3.18", "As 3.49 -0.69 0.33", "As 0.51 -3.55 0.32", "Al -0.89 3.64 -1.12", "Al -3.77 0.76 -1.08", "As -2.31 2.16 -2.48", "Al -0.89 0.75 -3.92"]}, "warnings_in_any_run_including_those_set_aside": {"cutoff_below_recommended": "The cutoff of 420 eV is below the recommended 500 eV.", "changed_orbitals": "An atom's p, d or f electrons moved to other orbitals or atoms between two SCF runs.", "neb_electronic_states": "The barrier may be based on energies from two different electronic states.", "neb_end_point": "The last end point is at least 0.278 eV higher than another geometry on the same side of the energy maximum, so the barrier from this end point is underestimated.", "barrier_in_doubt": "The path is highest at an end point, so it has no barrier, to the accuracy of force_tolerance."}, "run_times": ["a first look at one charge, with several r²SCAN relaxations side by side, in our DFT code (65 atoms): 900 s on 16 vCPUs (AMD EPYC).", "a stretch of the search, which is many r²SCAN relaxations and elastic bands, in our DFT code, 17 runs (65 atoms): 3,406 to 10,215 s each on 16 vCPUs (AMD EPYC, Intel Xeon).", "r²SCAN single point, in our DFT code, 6 runs (65 atoms): 23 to 239 s each on 16 vCPUs (AMD EPYC, Intel Xeon).", "a stretch of the search, which is many r²SCAN relaxations and elastic bands, in our DFT code (217 atoms): 3,836 s on 32 vCPUs (AMD EPYC).", "r²SCAN single point, at the higher cutoff and on the finer mesh, in our DFT code, 2 runs (217 atoms): 625 to 678 s each on 16 vCPUs (AMD EPYC).", "relaxations in r²SCAN and then in HSE06, in our DFT code (65 atoms): 489 s on 16 vCPUs (AMD EPYC).", "elastic bands in r²SCAN and then in HSE06, with their ends' relaxations, in our DFT code, 2 runs (65 atoms): 1,235 to 4,968 s each on 32 vCPUs (AMD EPYC, Intel Xeon).", "HSE06 single point, in our DFT code (65 atoms): 488 s on 16 vCPUs (AMD EPYC)."]}